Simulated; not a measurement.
{"formula": "SrInAlGe2", "space_group": "P3m1", "property": "electric field gradients and quadrupole couplings", "method": {"name": "r²SCAN", "program": "dft", "known_error": "In our tests on 74 crystals, 83 quadrupole couplings of various elements lay typically 10% from the measured ones, and within 25% four times in five, though small ones can be far off."}, "notes": ["The gradients are for atoms at rest. Vzz is the tensor's principal value of largest size. A coupling is the size of eQVzz/h, for the isotope's tabulated quadrupole moment Q (Stone, IAEA, INDC(NDS)-0833, 2021). A site's number counts its element's sites in the structure's order.", "Spin–orbit coupling is left out, which can move the gradients at and beside In. In our tests it moved some heavy elements' by next to nothing, and Bi's in Bi₂Se₃ by over half."], "caution": "Some of these results are doubtful; see the notes after them.", "values": {"sites": {"Sr": {"Vzz_1e21_V_per_m2": -0.05, "asymmetry": 0.0, "isotope": "87Sr", "quadrupole_coupling_size_MHz": 0.337, "highest_NQR_line_MHz": 0.056}, "In": {"Vzz_1e21_V_per_m2": 2.54, "asymmetry": 0.0, "isotope": "115In", "quadrupole_coupling_size_MHz": 47.4, "highest_NQR_line_MHz": 7.89}, "Al": {"Vzz_1e21_V_per_m2": 0.43, "asymmetry": 0.0, "Vzz_axis": "along c (towards a neighbouring Ge)", "isotope": "27Al", "quadrupole_coupling_size_MHz": 1.52, "highest_NQR_line_MHz": 0.456}, "Ge1": {"Vzz_1e21_V_per_m2": -0.18, "asymmetry": 0.0, "isotope": "73Ge", "quadrupole_coupling_size_MHz": 0.842, "highest_NQR_line_MHz": 0.14}, "Ge2": {"Vzz_1e21_V_per_m2": -1.72, "asymmetry": 0.0, "isotope": "73Ge", "quadrupole_coupling_size_MHz": 8.15, "highest_NQR_line_MHz": 1.36}}}, "structure": {"cell": {"a": 4.375, "c": 7.55}, "sites": [["Sr", "1a", 0, 0, 0], ["In", "1b", "1/3", "2/3", 0.3723], ["Al", "1c", "2/3", "1/3", 0.6337], ["Ge", "1b", "1/3", "2/3", 0.7392], ["Ge", "1c", "2/3", "1/3", 0.2648]], "relaxed_in": "r²SCAN", "starting_structure": "a calculated one from the Open Quantum Materials Database"}, "ground_state": {"method": "r²SCAN", "program": "dft", "energy_above_hull_meV_per_atom": 36, "magnetic_order": "none"}, "notes_on_the_results": {"notes": ["By Löwdin's projections, Al's p orbital along the axis of Vzz holds 0.60 electrons, and the two across it 0.59 each on average. These counts move charge from anions to cations, so they compare only between sites with like neighbours, and to about 0.03 electron. In our tests an imbalance of under 0.2 electron followed the gradient poorly.", "At Sr, In, Ge1 and Ge2, a coarser mesh of k-points may change the gradient by up to a quarter, or by 0.04 × 10²¹ V/m² where it is small."]}, "run_times": {"this_property": ["r²SCAN single point with electric field gradients (5 atoms, 3,600 k-points): 16 s on 16 vCPUs (AMD EPYC).", "r²SCAN single point with electric field gradients (5 atoms, 1,944 k-points): 24 s on 4 vCPUs (AMD EPYC).", "r²SCAN single point (5 atoms, 847 k-points): 21 s on 4 vCPUs (AMD EPYC).", "Together these used 7.3 vCPU-minutes."]}}